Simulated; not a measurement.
{"formula": "LiSrUBr6", "space_group": "P-31c", "property": "band gap", "method": {"name": "HSE06, without phonons or spin–orbit coupling", "program": "dft", "known_error": "We have no test on such magnets, and in our tests on four magnetic dioxides of actinides HSE06 missed the measured gap by 0.3 eV on average."}, "notes": ["Spin–orbit coupling, which is left out, splits a partly filled f shell, and may change this gap markedly.", "The remaining notes are on the crystal's structure and ground state.", "The ground state's moments on uranium are the spins alone, without the orbital moments that spin–orbit coupling brings. The real moments on uranium, and their order, may be quite different, or they may vanish.", "r²SCAN+U can choose the wrong magnetic order, or give one to a crystal that really has none."], "caution": "The crystal's structure or ground state is in some doubt; see the notes after the results.", "structure": {"cell": {"a": 7.22, "c": 13.425}, "sites": [["Li", "2c", "1/3", "2/3", 0.25], ["Sr", "2b", 0, 0, 0], ["U", "2d", "2/3", "1/3", 0.25], ["Br", "12i", 0.0159, 0.3582, 0.1294]], "relaxed_in": "r²SCAN+U (U = 1 eV on uranium)", "starting_structure": "a calculated one from the Alexandria database"}, "values": {"band_gap_eV": 3.24, "gap_type": "direct", "valence_top_at": "M", "conduction_bottom_at": "M", "least_direct_gap_eV": 3.24, "band_gap_with_spin_orbit_eV": null, "sizes_of_the_largest_moments_within_atomic_spheres_μB": {"U": 2.79}}, "ground_state": {"method": "r²SCAN+U", "program": "dft", "energy_above_hull_meV_per_atom": 35, "band_gap_eV": 2.58, "band_gap_with_spin_orbit_eV": 2.31, "magnetic_order": "ferromagnetic", "kind_of_order_is_decided_in_this_method": false}, "notes_on_the_results": {"notes": ["Both edges belong to the majority spin.", "The valence bands are as high at Γ, to within 0.01 eV.", "HSE06 with spin–orbit coupling isn't set up here for magnets. The change that the coupling makes in r²SCAN+U would leave a gap of 2.98 eV, but what it does to this partly filled shell there needn't hold in HSE06.", "The remaining notes are on the crystal's structure and ground state.", "The magnetic order is undecided, since the lowest states are too close to rank with confidence. The spins lie 7.2 Å or more apart and hardly couple, so they would be paramagnetic at all but the lowest temperatures.", "The gap depends on the order: in r²SCAN+U and on the same k-points, another state, with opposed spins and no net moment, has a gap that is 0.07 eV wider."]}, "run_times": {"this_property": ["HSE06 single point with band energies (18 atoms, 18 k-points, bands at 2 k-points, spin-polarised): 2.3 min on 16 vCPUs (AMD EPYC).", "HSE06 single point with band energies (18 atoms, 18 k-points, bands at 2 k-points, spin-polarised): 3.1 min on 32 vCPUs (Intel Xeon).", "PBEsol+U single point, 5 runs (18 atoms, 2×2×2 k-mesh, spin-polarised): 26 s to 7.5 min each on 4 vCPUs (Intel Xeon), summing to 19 min.", "PBEsol+U search for the lowest filling of the orbitals (18 atoms, 2×2×2 k-mesh, spin-polarised, light settings): 16 min on 4 vCPUs (Intel Xeon).", "Together these used 4.7 vCPU-hours."]}}